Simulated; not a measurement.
{"formula": "Ca2Co", "space_group": "Pnma", "property": "Bader charges", "method": {"name": "r²SCAN+rVV10, with Bader's analysis of the density", "program": "our DFT code", "known_error": "In our tests on over 100 crystals, our DFT code's and VASP's mean charges of an element differed by 0.01 e in the median, and by about 0.3 e at most, in perchlorates, where our DFT code's match a calculation with all the electrons."}, "notes": ["Sites are numbered by element in the order of the structure's list, and are given only where an element's atoms differ by 0.05 e or more.", "A range is over the atoms of one site, which the magnetic order or its distortion makes unlike.", "A Bader charge is not an oxidation state: in a salt it's usually smaller, and in an alloy it also counts how the atoms share the space.", "Our own script averages the atoms' charges, and gives any maximum of the density on a bond between two like atoms of a non-metal or metalloid to those atoms.", "Electrons between the atoms, as in an electride, count as an atom's unless the density has a maximum there.", "The remaining notes are on the crystal's structure and ground state.", "r²SCAN puts the magnetic metals Cr, Fe and Co too low in energy beside many of their compounds, so one that has been made can seem unstable, most of all where that element is among its competing phases.", "r²SCAN+rVV10 can give a metal moments that are too large, or that the real one lacks, and can choose the wrong order."], "caution": "The crystal's structure or ground state is in some doubt; see the notes after the results.", "values": {"mean_charges_e": {"Ca": 0.91, "Co": -1.82}, "charges_of_unlike_sites_e": {"Ca1": {"from": 0.6, "to": 0.89}, "Ca2": 1.08, "Co": {"from": -1.89, "to": -1.75}}, "mean_basin_volumes_Å3": {"Ca": 25.6, "Co": 38.7}}, "structure": {"cell": {"a": 6.046, "b": 3.986, "c": 14.93}, "sites": [["Ca", "4c", 0.1231, 0.25, 0.1641], ["Ca", "4c", 0.3691, 0.25, 0.9118], ["Co", "4c", 0.4212, 0.25, 0.5115]], "relaxed_in": "r²SCAN+rVV10", "starting_structure": "a calculated one from the Open Quantum Materials Database"}, "ground_state": {"method": "r²SCAN+rVV10", "program": "our DFT code", "energy_above_hull_meV_per_atom": 131, "magnetic_order": "antiferromagnetic"}, "notes_on_the_results": {"notes": ["The remaining notes are on the crystal's structure and ground state.", "In its magnetic order, a distortion shifts atoms by up to 0.01 Å, which is averaged out in the structure that is given."]}, "run_times": {"this_property": ["Our DFT code, r²SCAN+rVV10 single point with Bader charges (24 atoms, 132 k-points, spin-polarised): 5.1 min on 16 vCPUs (Intel Xeon)."]}}